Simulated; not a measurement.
{"formula": "Cu2CdGeTe3Se", "space_group": "Cm", "property": "spin–orbit splittings at the band edges", "method": {"name": "r²SCAN with spin–orbit coupling", "program": "dft", "known_error": "In our tests on 11 semiconductors with no atom heavier than tellurium, r²SCAN's split-off energies were typically 5% under the measured ones (in Carrier and Wei, arXiv:cond-mat/0403409), while its gaps are usually too narrow, and its spin splittings have had only one test against measurement (Sakano et al., arXiv:1205.3005)."}, "notes": ["The bands, and so the gap, were made self-consistent with spin–orbit coupling, with no atom moved.", "The remaining notes are on the crystal's structure and ground state.", "r²SCAN+rVV10 puts Cu's and Ag's filled d levels too high, so such a compound's gap is typically 0.6 to 1.1 eV too narrow, and can close.", "With spin–orbit coupling a gap in r²SCAN+rVV10 is usually too narrow, so it needn't be nearer the real one than the gap without."], "structure": {"cell": {"a": 8.552, "b": 8.569, "c": 7.205, "beta": 125.81}, "sites": [["Cu", "4b", 0, 0.2372, 0], ["Cd", "2a", 0.4833, 0, 0.4765], ["Ge", "2a", 0.006, 0, 0.4822], ["Te", "2a", 0.6273, 0, 0.2086], ["Te", "4b", 0.1343, 0.237, 0.7636], ["Se", "2a", 0.0978, 0, 0.2198]], "relaxed_in": "r²SCAN+rVV10", "starting_structure": "a calculated one from the Open Quantum Materials Database"}, "values": {"r²SCAN_gap_without_the_coupling_eV": 0.13, "r²SCAN_gap_with_the_coupling_eV": 0.0}, "ground_state": {"method": "r²SCAN+rVV10", "program": "dft", "energy_above_hull_meV_per_atom": 25, "magnetic_order": "none"}, "notes_on_the_results": {"notes": ["With the coupling any gap is under 0.05 eV in this functional, so there are no band edges to tell of.", "HSE06 with the coupling keeps a gap, of 0.50 eV."]}, "run_times": {"this_property": ["r²SCAN single point, 2 runs (8 atoms): 9 s (48 k-points) and 26 s (180 k-points) on 4 vCPUs (AMD EPYC).", "r²SCAN single point with band energies (8 atoms, 5×5×5 k-mesh, bands at 172 k-points): 24 s on 16 vCPUs (AMD EPYC).", "r²SCAN single point with band energies (8 atoms, 5×5×5 k-mesh, bands at 10 k-points): 29 s on 4 vCPUs (AMD EPYC).", "r²SCAN+SOC single point with band energies (8 atoms, 75 k-points, with a search for the band edges over many further k-points): 3.2 min on 16 vCPUs (AMD EPYC).", "Together these used 62 vCPU-minutes."]}}